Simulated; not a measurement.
{"film": "amorphous In–Sn oxide (In:Sn = 9:1)", "defect": "one added H", "method": "Plane-wave PAW DFT in our DFT code, at the one k-point (¼, ¼, ¼) and at the film's own fixed lattice. r²SCAN found the structures, with the middle of a smooth cutoff at 330 eV in the searches and then at 540 eV. HSE06, DD-PBE0 and HISS are single points at those structures, at 510 eV. DD-PBE0 has 1/ε∞ = 0.242 of exact exchange, by the film's calculated ε∞, and HISS is a double range-separated hybrid. An even number of electrons was relaxed without spin, and then tested for a lower magnetic state in r²SCAN, but in the hybrids only at saddles with a narrow gap. \"HSE06, relaxed\" is no single point, but has each structure converged again in HSE06. At each charge DFT relaxed starting structures about the site, and for a full shell that stayed there a learned potential proposed more. The lowest form at the site was taken, which needn't be the lowest in the cell. Where hops were searched, it then settled, step by step, into any lower minimum that it reaches with its electrons kept, either over less than 0.2 eV or, if that minimum is no hop away, by a way no higher than its lowest hop. Values are for the settled form unless they say otherwise. H was searched throughout one sphere, of radius 3.5 Å about an O, so its forms lie at different places. At +1 it's a hydroxyl. At −1 it was searched as H⁻ on metal, and separately as a hydroxyl beside two electrons that metals trap within 4.2 Å of the H, and a level takes the lower of those in each method unless it says otherwise. That second search mostly began by drawing two metals together as the O between them made way, or by making room for a lone pair on any Sn, Sb or Ge. It had no learned potential, hops or settling, so how fast its form arises is unknown, and charge 0 wasn't started from it. A formation energy has the Fermi level at the conduction edge, counts O from ½O₂ and H from ½H₂ at rest, and has Kumagai and Oba's correction for a charge's images. A level (q/q′) is the Fermi level at which those charges tie. Levels are counted from the same method's conduction edge in the perfect cell, with its atoms at rest, so a negative one is in the gap and a positive one in the band. A hop moves an O or H by over 1.5 Å to another site, or changes what an H is bonded to. It keeps any trapped electrons at every minimum and saddle on its way, and in r²SCAN has a barrier back of at least 0.15 eV. Its barrier is r²SCAN's highest saddle over the start, with no zero-point energy or correction for images. Where it has several, those within 0.1 eV of that one were tested too, and some lower ones, as where its prefactor is large. Its rate adds the waiting time over any of them that lengthens the wait by a quarter or more in some method. An untested one may still be the slowest. A rate is along that one way, and counts no time in any minimum but the start. A hop's end may fall further. A single hop may be undone, so these aren't the activation energies of diffusion. Rates are from harmonic transition-state theory with quantum modes and no thermal expansion, times Skodje and Truhlar's tunnelling factor for a parabolic barrier. A prefactor is one saddle's rate divided by exp(−barrier/kT), so it includes the zero-point energy, which the barrier leaves out. Every method's rate has r²SCAN's prefactor, in which any other mode within 15 cm⁻¹ of zero counts as 15. A site that has no such form, as one that traps nothing, has no value. A hop is a site's lowest of its sort in r²SCAN, even where the defect would sooner ionise. A site has no value where none of that sort was converged, and may have none where its search suggests a lower one, so those that have one needn't be typical. Nor has it one in a method in which the hop is shallow, with a filled level at its start or a counted saddle over the conduction edge or within 0.3 eV of it. Two sites of a cell that give the same values, as where they lead to one form, count once. Each quantity is over the sites that have it in all the methods shown, and a method that lacks over a fifth of its sites isn't shown. Sites are grouped by the metals about the vacant site, the hydroxyl's O or the hydride, and for a level about the O that was taken out.", "film's_making": "The film is modelled by 6 cubic and periodic cells of 153 atoms, with no surface and no hydrogen of their own. They're fully oxidised (In at +3, Sn at +4), so no cation dopes them, and they have no carriers. A learned potential cooled each from a melt, at 30 K/ps from 1,900 to 700 K, at no pressure. Its cations began mixed at random, and cells so small can't show whether they would separate. 6 more of this film's cells were dropped for beginning to crystallise. r²SCAN relaxed the cells to zero pressure, though a cube keeps a shear stress, mostly of 1 to 2 GPa, and aged them: it put a vacancy (neutral, and +2) or a proton at each O, or a hydride beside each metal atom, relaxed, undid that and relaxed again, and kept forms that were over 0.04 eV lower with no O–O or metal–metal bond. A wider search can still find lower ones. A sputtered or ALD film isn't made so, and its structure may differ.", "known_errors": {"levels": "A random sample of defects was repeated, across some tens of amorphous oxides of In or Sn with various other cations. At the same structures, 34 r²SCAN levels differed in VASP by 0.03 eV, and 70 formation energies by 0.05 (root mean squares; 2 and 4% of the gap). From each method's conduction edge, 136 levels lay on average 0.53 eV higher in r²SCAN than in the RPA with G₀W₀'s edge, and 0.38 higher in HSE06 (20 and 14% of G₀W₀'s gap). DD-PBE0's and HISS's differed from the RPA's by 2 and 4% of it (root mean squares), though their gaps are 19 and 23% wider. None of those was a one-electron level, or that of a hydroxyl's own search. At 16 sites in ten oxides with other cations than In, Ga and Zn, about 50% more starts were added to r²SCAN's search for a hydroxyl at −1. Fourteen kept their energy within 0.05 eV. One came out 0.09 eV higher, and one 0.74 lower, which lowers its level by about a third of r²SCAN's gap. The following tests are of the same methods in amorphous In–Ga–Zn oxides. At 34 sites r²SCAN's search was repeated with twice the effort and another seed. Of their 60 forms, 49 kept their energy within 0.05 eV. Seven came out lower, by up to 0.4 eV (about 30% of r²SCAN's gap), and four higher, by up to 0.75. Forms in five compositions were relaxed again in cells eight times as large, in r²SCAN at the lower cutoff and with no new search. Some bare vacancies then gave their electrons to the band, and fell by 0.4 to 1.5 eV (30% of r²SCAN's gap or more), so the small cell can hold forms that a film wouldn't. They were all three neutral ones whose filled level lay within 0.3 eV of the conduction edge, three of 13 from there to 0.7, and seven of nine at +1 within 0.6, but none of 13 deeper forms. With electrons kept at the defect, 39 levels moved by 0.05 eV (root mean square; 4% of that gap), and 81 formation energies by 0.06, but 20 others, in which more than five atoms move over 0.5 Å, by 0.18 (15%). Those tests were made before the hydroxyl was searched at −1. With about twice the starts its energy stayed within 0.05 eV at 17 of 24 sites, fell at six, by up to 0.3 eV (about 25% of r²SCAN's gap), and rose at one, by 0.4. A site then also starts from the whole cell's other minima, which lowered about one in eight, by a median of 0.3 eV and up to 1.2. Others may be missed by as much. In cells eight times as large, 20 forms with two electrons trapped beside one H were relaxed again too. Five of the nine whose filled level lay over r²SCAN's conduction edge or within 0.3 eV of it gave them to the band, but none of 11 deeper ones. With their electrons kept, their levels moved by 0.05 eV (root mean square; 3% of r²SCAN's gap). With the hydroxyl, 13 r²SCAN levels differed in VASP by 0.02 eV (2% of the gap), and 11 lay on average 0.57 eV over the RPA's, HSE06's 0.36 over, DD-PBE0's 0.04 under and HISS's 0.06 over (19, 12, 1 and 2% of G₀W₀'s gap). The correction for images puts its whole charge at the H, which by a model of two point charges lowers its level by about 0.02 eV.", "hops": "A random sample of defects was repeated, across some tens of amorphous oxides of In or Sn with various other cations. At the same structures, 55 r²SCAN barriers differed in VASP by 0.04 eV (root mean square; 5% of their mean). Against the RPA at the same structures, 227 barriers differed by 14% of their mean in r²SCAN, 8% in HSE06, 7% in DD-PBE0 and 18% in HISS (root mean squares). On average r²SCAN's were 7% lower, and HISS's 7% higher. The following tests are of the same methods in amorphous In–Ga–Zn oxides, and not in this film. At 34 sites r²SCAN's search was repeated with twice the effort and another seed. Of their 50 lowest barriers, 37 stayed within 0.05 eV. The rest moved by a median of 24%, and three several-fold, mostly as the defect began in another form. At the full cutoff and with opposite finite differences, 12 hops' r²SCAN prefactors moved by 0.08 of a decade (root mean square; 20%), but the harmonic approximation itself wasn't tested. Converged again in cells eight times as large, in r²SCAN at the lower cutoff, 61 barriers moved by 0.10 eV (root mean square; 12% of their mean), and most where the defect rearranges the film widely. Nine more had saddles whose filled level lay over r²SCAN's conduction edge or within 0.3 eV of it, and at least four of those ionised. Even with their electrons kept at the defect, the nine fell by 25% on average (17% in HSE06 at those structures), and two by over 75%. "}, "lab_check": {"levels": "Nothing that this method gives for defects in this film has been checked against measurements. Against six measured amorphous oxides with Sn or Mg, HSE06's gaps were on average 31% too narrow, and HISS's and DD-PBE0's 12 and 15% off (root mean squares). What follows is of the same method in oxides of In, Ga and Zn alone. We found no measured thermodynamic level or formation energy of this defect in an amorphous film, so those and their trends with composition are unchecked. r²SCAN and HSE06 make H a shallow donor in crystalline ZnO, In₂O₃ and β-Ga₂O₃, as H or muonium is observed to be, while DD-PBE0 and HISS put its (+1/−1) level 0.3 eV under β-Ga₂O₃'s conduction edge. In dense amorphous InGaZnO₄ each method makes the lowest H⁺ stabler than the lowest H⁻ up to the conduction edge, in all eight cells, and in HSE06 no neutral atom was stable at any of 58 sites, as measured carriers and muons imply. A hydroxyl beside two trapped electrons, which was searched after that check, is stabler than the cell's lowest H⁺ at the edge in one of them in DD-PBE0 and HISS, and in none in r²SCAN or HSE06. With no bar set, H⁻'s filled level there (at the 50 or so sites where it stood out from the valence band) was on average 27% shallower in HSE06 than a measured state that grows with H but may be OH's, and 3 to 6% deeper in HISS and DD-PBE0. Five of hydrogen's harmonic wavenumbers in crystalline ZnO and In₂O₃ were 5.3% from measured ones in r²SCAN (root mean square, with the stretches' anharmonicity taken out), which just misses our bar of 5%. HSE06's gap of amorphous InGaZnO₄ is 21% under measured ones, and DD-PBE0's and HISS's are 8 to 9% over.", "hops": "Nothing that this method gives for defects in this film has been checked against measurements. Against six measured amorphous oxides with Sn or Mg, HSE06's gaps were on average 31% too narrow, and HISS's and DD-PBE0's 12 and 15% off (root mean squares). What follows is of the same method in oxides of In, Ga and Zn alone. We found no measurement of single hops in a film, or of H⁻'s, so only H⁺'s long-range diffusion was tested. For H⁺ in crystalline In₂O₃, HSE06's diffusivity at 450 °C was 6 times the measured one, within our bar of 30 times, but its activation energy was 44% (0.21 eV) too high, which misses our bar of 25%. In amorphous InGaZnO₄, HSE06's diffusivity (a geometric mean of eight cells) was off from four measured ones by a factor of 12 (from the logarithms' root mean square), within the bar of 30, being about 12 times too low at 100 °C and 19 times too high at 400. Its activation energy was 54% (0.44 eV) over the slope through those four, which misses the bar of 25%, and the other methods' were 46 to 68% over. The search was widened after the first comparison, in which HSE06 had a factor of 14 and 61%. The four are from one study, by way of a later paper's figure, of films rich in H whose ratio we took to be 1:1:1, and don't lie on one line: deuterium's slope up to 200 °C is 0.89 eV, and H's from 300 °C is 1.29. In crystalline ZnO, where we set no bar as measured slopes disagree, HSE06's diffusivity at 300 °C was about 85 times two measured ones, which traps may lower. Models of films' anneals and transistors' drift that were built on like calculations have missed their tests against measurements."}, "density_g/cm³": 6.94, "sites": "18 in 6 cells, each chosen at random, apart from its cell's others", "mean_gap_eV": {"r²SCAN": 1.0, "DD-PBE0": 2.55}, "sites_that_trap_no_further_electrons_in_r²SCAN,_which_alone_searched_them": 0, "other_sites_by_their_stable_charge_at_the_conduction_edge,_before_any_hop": {"r²SCAN": {"+1": 18}, "DD-PBE0": {"+1": 18}}, "sites_whose_lowest_way_out_found_in_r²SCAN_is_to_ionise,_by_charge": {"−1": 9}, "the level (+1/−1) from the conduction edge, in eV": {"sites": 16, "mean": {"r²SCAN": 1.42, "DD-PBE0": 1.02}, "standard_deviation": {"r²SCAN": 0.26, "DD-PBE0": 0.28}, "least": {"r²SCAN": 0.83, "DD-PBE0": 0.43}, "most": {"r²SCAN": 1.85, "DD-PBE0": 1.52}, "note": "At 9 of those 16 sites it rests on a form that is shallow in r²SCAN, with a filled level over the conduction edge or within 0.3 eV of it, and half or more of such forms ionised in a larger cell of an In–Ga–Zn oxide."}, "the level (+1/−1) from the conduction edge once each charge has made the most downhill of its lowest few hops, if any, in eV": {"sites": 16, "mean": {"r²SCAN": 1.43, "DD-PBE0": 1.02}, "standard_deviation": {"r²SCAN": 0.26, "DD-PBE0": 0.28}, "least": {"r²SCAN": 0.83, "DD-PBE0": 0.43}, "most": {"r²SCAN": 1.85, "DD-PBE0": 1.52}, "note": "At 9 of those 16 sites it rests on a form that is shallow in r²SCAN, with a filled level over the conduction edge or within 0.3 eV of it, and half or more of such forms ionised in a larger cell of an In–Ga–Zn oxide."}, "the formation energy at charge +1, in eV": {"sites": 17, "mean": {"r²SCAN": -1.38, "DD-PBE0": -0.99}, "standard_deviation": {"r²SCAN": 0.17, "DD-PBE0": 0.15}, "least": {"r²SCAN": -1.72, "DD-PBE0": -1.38}, "most": {"r²SCAN": -1.13, "DD-PBE0": -0.8}}, "the formation energy at charge −1, in eV": {"sites": 16, "mean": {"r²SCAN": 1.46, "DD-PBE0": 1.04}, "standard_deviation": {"r²SCAN": 0.51, "DD-PBE0": 0.54}, "least": {"r²SCAN": 0.47, "DD-PBE0": 0.01}, "most": {"r²SCAN": 2.13, "DD-PBE0": 1.74}, "note": "At 9 of those 16 sites it rests on a form that is shallow in r²SCAN, with a filled level over the conduction edge or within 0.3 eV of it, and half or more of such forms ionised in a larger cell of an In–Ga–Zn oxide."}, "the highest filled Kohn–Sham level with over 8% on H, where that is near or over the valence edge, at charge −1, from the conduction edge, in eV": {"sites": 11, "mean": {"r²SCAN": -0.69, "DD-PBE0": -2.07}, "standard_deviation": {"r²SCAN": 0.2, "DD-PBE0": 0.24}, "least": {"r²SCAN": -1.04, "DD-PBE0": -2.45}, "most": {"r²SCAN": -0.42, "DD-PBE0": -1.78}, "note": "It leaves out any site whose level is buried in the valence band in one of these methods, and so may be too shallow."}, "the trapped electrons' Kohn–Sham level, where it's the highest filled one, at charge −1, from the conduction edge, in eV": {"sites": 16, "mean": {"r²SCAN": -0.06, "DD-PBE0": -1.11}, "standard_deviation": {"r²SCAN": 0.33, "DD-PBE0": 0.46}, "least": {"r²SCAN": -0.56, "DD-PBE0": -1.82}, "most": {"r²SCAN": 0.58, "DD-PBE0": -0.15}, "note": "It leaves out any site whose level is buried in the valence band in one of these methods, and so may be too shallow. At 12 of those 16 sites it rests on a form that is shallow in r²SCAN, with a filled level over the conduction edge or within 0.3 eV of it, and half or more of such forms ionised in a larger cell of an In–Ga–Zn oxide."}, "the level (+1/−1) from the conduction edge with H⁻ alone at −1, in eV": {"sites": 18, "mean": {"r²SCAN": 1.6, "DD-PBE0": 1.22}, "standard_deviation": {"r²SCAN": 0.17, "DD-PBE0": 0.17}, "least": {"r²SCAN": 1.27, "DD-PBE0": 0.9}, "most": {"r²SCAN": 1.85, "DD-PBE0": 1.52}}, "the formation energy at charge −1 with H⁻ alone, in eV": {"sites": 15, "mean": {"r²SCAN": 1.84, "DD-PBE0": 1.47}, "standard_deviation": {"r²SCAN": 0.28, "DD-PBE0": 0.29}, "least": {"r²SCAN": 1.45, "DD-PBE0": 0.88}, "most": {"r²SCAN": 2.21, "DD-PBE0": 1.88}}, "the energy at charge −1 of the hydroxyl beside trapped electrons, over H⁻'s, in eV": {"sites": 18, "mean": {"r²SCAN": -0.36, "DD-PBE0": -0.43}, "standard_deviation": {"r²SCAN": 0.47, "DD-PBE0": 0.46}, "least": {"r²SCAN": -1.0, "DD-PBE0": -1.16}, "most": {"r²SCAN": 0.58, "DD-PBE0": 0.35}, "note": "At 14 of those 18 sites it rests on a form that is shallow in r²SCAN, with a filled level over the conduction edge or within 0.3 eV of it, and half or more of such forms ionised in a larger cell of an In–Ga–Zn oxide."}, "log10 of the rate per second of the lowest hop found at charge +1 (the proton moves to another O), at 100 °C": {"sites": 15, "mean": {"r²SCAN": 6.5, "DD-PBE0": 6.4}, "standard_deviation": {"r²SCAN": 2.6, "DD-PBE0": 2.5}}, "log10 of the rate per second of the lowest hop found at charge +1 (the proton moves to another O), at 250 °C": {"sites": 15, "mean": {"r²SCAN": 8.4, "DD-PBE0": 8.3}, "standard_deviation": {"r²SCAN": 1.9, "DD-PBE0": 1.8}}, "log10 of the rate per second of the lowest hop found at charge +1 (the proton moves to another O), at 400 °C": {"sites": 15, "mean": {"r²SCAN": 9.4, "DD-PBE0": 9.3}, "standard_deviation": {"r²SCAN": 1.5, "DD-PBE0": 1.4}}, "log10 of the rate per second of the lowest hop found at charge −1 (H moves among the metals), at 100 °C": {"sites": 13, "mean": {"DD-PBE0": 2.9}, "standard_deviation": {"DD-PBE0": 3.2}}, "log10 of the rate per second of the lowest hop found at charge −1 (H moves among the metals), at 250 °C": {"sites": 13, "mean": {"DD-PBE0": 5.8}, "standard_deviation": {"DD-PBE0": 2.2}}, "log10 of the rate per second of the lowest hop found at charge −1 (H moves among the metals), at 400 °C": {"sites": 13, "mean": {"DD-PBE0": 7.3}, "standard_deviation": {"DD-PBE0": 1.6}}}